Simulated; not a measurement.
{"material": "amorphous SiO₂/largely crystalline HfO₂ with an oxide layer of 75% Ta and 25% Nb", "family": "dipole layers between amorphous silica and largely crystalline hafnia", "design": {"dopant": "Ta", "codopant": "Nb", "share": 25}, "added_cations_1e14_per_cm2": {"Nb": 1.81, "Ta": 5.44}, "method": "Learned potentials made this structure. NEP89 quenched the two films, and PET-MAD relaxed them, and then, with every mass set to 25 u, melted the middle of the stack at 5000 K, held it at 3200 K for 4.5 ps, cooled it to 1400 K in 9 ps and then to 100 K, and relaxed it. r²SCAN at 500 eV (PAW, Γ point, dipole correction) then relaxed it for up to 12 steps, towards 0.12 eV/Å. Atoms tagged 0 stayed where the potentials put them, and those tagged 2 moved as one body. The undoped stacks' and crystalline oxides' values were calculated beforehand in the DFT code, with the same PAW files. A threshold shift is the vacuum step of a blank, which is the same stack with a layer of HfO₂, less this stack's.", "check_against_measurements": "This method missed its check: for six elements, differences between mean shifts were 0.32 V off, where 0.25 was allowed and predicting no change gives 0.44. That supports a large change's direction, and not its size. The other quantities are unchecked. No measured shift was compared for Nb.", "limits": "There is no silicon channel, gate metal or fixed charge, and the layer was put at the interface by hand. The potentials have no explicit long-range electrostatics. PET-MAD's energies favour large dipoles more than r²SCAN's do, so it probably exaggerates differences between layers. The slab's free faces can set its gap. The melt's height is fixed by an assumed volume for each oxide, which the added thickness mostly repeats.", "note": "This is one small glass. Its step scatters from glass to glass by 0.6 to 1.2 V, depending on the layer, so only the mean of many is a prediction. A state's shares are as the DFT code divides it among the atoms, and another division would give other shares.", "zero_of_the_shifts": "The blank only adds HfO₂ to HfO₂, which should shift nothing, yet its vacuum step lies 0.26 ± 0.05 V from that of the stack with no layer, for an unknown cause. So the zero of these shifts is unsure by about that much, and those from the blank were mostly more negative than the measured ones. This layer's mean shift is negative from the blank and positive from the stack with no layer, so the calculation doesn't show which way it moves a threshold.", "threshold_shift_of_all_cells_V": {"mean": -0.196, "standard_error": 0.076, "cells": 127, "mean_from_the_stack_with_no_layer": 0.067}, "r2SCAN": {"vacuum_step_hafnia_less_silica_eV": -1.908, "slab_gap_eV": 3.481, "highest_filled_state_shares": {"O": 0.96, "Si": 0.03, "Hf": 0.0, "Ta": 0.01, "Nb": 0.0}, "lowest_empty_state_shares": {"O": 0.32, "Si": 0.0, "Hf": 0.1, "Ta": 0.14, "Nb": 0.44}, "threshold_shift_V": 1.135, "largest_force_left_eV_per_angstrom": 0.1, "dopants": {"Nb": {"effective_coordination_number": 4.08, "oxygen_bond_angstrom": 1.874, "share_of_its_oxygens_on_Si": 0.11, "share_of_its_oxygens_on_Hf": 0.44}, "Ta": {"effective_coordination_number": 5.32, "oxygen_bond_angstrom": 1.946, "share_of_its_oxygens_on_Si": 0.24, "share_of_its_oxygens_on_Hf": 0.48}}, "Si_O_Si_bridges": 44, "oxygens_on_one_Si": 8, "O_O_bonds": 0}, "structure_from_the_learned_potentials": {"cell_angstrom": [10.5, 10.5, 30.0], "elements": "O O O O O O Si O O O O Si O Si O O O O O O Si Si O O O Si O O Si Si O O Si O O O Si Si O O O Si O Si O Si O O O O O Si Si Si O O Si Si O Si O Si O Si O O O Si O O O Si O O O Hf O O O Hf Hf Hf O O O Hf Hf O O O O O O O O O O O Hf O O Hf O Hf O Hf O O Hf Hf O O Hf O O Hf Hf Hf O O O O O Hf Hf Hf O O O O O O Hf O O O Hf Hf O O Hf Hf O O Ta O O O Ta O O O Nb Ta O O O O O O O O Nb O Ta O O Ta Ta O O O", "tags": "1000110101101101010001000110101111010011010010111001100011011011001000101211222212112122121222211111122121122121211221122221211112122112111222121111111111111111111111111111", "positions_angstrom": [[0.275, 1.611, 16.075], [0.661, 9.747, 8.286], [6.392, 0.08, 6.022], [7.056, 6.276, 7.911], [9.055, 1.629, 11.945], [6.527, 4.515, 9.78], [3.548, 4.322, 8.533], [9.446, 9.633, 11.98], [1.014, 5.761, 5.663], [2.286, 9.317, 10.904], [7.25, 5.15, 12.25], [2.032, 4.522, 5.962], [3.484, 6.548, 12.159], [6.424, 9.504, 10.054], [0.21, 8.219, 6.168], [8.584, 2.222, 9.572], [8.786, 9.761, 7.011], [3.541, 5.339, 9.776], [6.623, 9.384, 8.436], [3.448, 2.837, 9.18], [7.683, 5.137, 8.842], [3.954, 1.057, 14.06], [4.848, 4.446, 7.564], [6.923, 8.059, 6.086], [3.56, 4.6, 5.31], [10.153, 6.553, 9.603], [4.791, 4.297, 11.81], [0.083, 6.417, 8.075], [1.594, 10.159, 9.641], [8.781, 2.547, 8.036], [7.306, 8.367, 10.797], [2.13, 4.35, 11.916], [3.709, 9.675, 11.712], [3.851, 8.74, 13.023], [0.452, 0.403, 5.908], [9.932, 4.693, 12.436], [10.4, 6.648, 6.465], [6.131, 1.59, 6.589], [0.782, 6.029, 10.602], [8.964, 7.146, 12.366], [1.228, 3.154, 5.513], [0.872, 5.372, 12.095], [7.602, 1.926, 7.148], [0.953, 1.858, 6.474], [9.797, 8.083, 9.988], [5.069, 4.354, 5.957], [8.783, 5.731, 9.87], [4.921, 9.446, 10.641], [6.746, 2.669, 11.574], [2.431, 1.623, 7.084], [10.278, 2.245, 7.528], [10.231, 0.538, 11.865], [7.842, 1.724, 10.907], [3.51, 1.493, 8.276], [5.62, 2.829, 5.637], [5.017, 1.381, 7.742], [8.666, 5.635, 12.817], [6.319, 4.193, 11.362], [8.871, 6.285, 5.978], [3.481, 5.145, 11.402], [0.586, 0.646, 10.475], [7.275, 6.494, 6.32], [8.516, 5.698, 14.429], [8.845, 8.326, 11.29], [2.263, 4.556, 7.574], [8.531, 4.134, 7.904], [7.082, 0.385, 10.524], [10.399, 9.663, 6.841], [6.222, 5.468, 5.565], [3.064, 0.186, 9.085], [2.406, 3.505, 16.065], [7.186, 9.444, 6.9], [5.862, 9.226, 19.118], [4.042, 10.132, 24.677], [1.153, 7.288, 16.323], [9.344, 7.982, 20.541], [9.278, 2.486, 22.676], [7.538, 7.692, 24.632], [7.544, 10.135, 24.68], [5.789, 3.734, 24.26], [5.668, 2.522, 20.574], [7.541, 1.075, 23.155], [9.283, 1.246, 19.007], [7.537, 1.582, 20.99], [4.04, 2.44, 24.627], [0.524, 0.003, 19.194], [4.044, 6.32, 23.154], [9.291, 10.456, 22.866], [1.113, 7.334, 18.804], [4.039, 4.883, 24.685], [7.716, 9.189, 20.627], [2.284, 2.48, 22.674], [0.544, 4.879, 24.69], [9.286, 7.734, 22.674], [5.793, 10.457, 22.862], [6.093, 7.683, 15.4], [6.183, 4.174, 19.608], [3.502, 7.205, 18.583], [2.235, 2.862, 20.511], [7.47, 5.052, 17.263], [8.8, 4.209, 19.792], [5.794, 8.985, 24.252], [5.787, 2.483, 22.672], [4.24, 5.276, 19.154], [7.539, 4.884, 24.689], [9.392, 2.497, 20.599], [4.474, 4.555, 17.291], [0.534, 2.437, 24.63], [9.288, 3.734, 24.264], [5.828, 7.873, 20.593], [5.793, 5.204, 22.87], [3.927, 1.296, 20.884], [7.541, 6.323, 23.16], [1.52, 8.875, 14.183], [2.261, 4.59, 19.105], [2.295, 8.982, 24.252], [0.545, 6.317, 23.157], [7.531, 10.447, 18.963], [1.777, 1.813, 18.71], [2.3, 7.729, 22.668], [7.534, 2.441, 24.632], [4.048, 7.69, 24.625], [9.293, 5.207, 22.877], [2.314, 7.887, 20.49], [4.041, 1.071, 23.152], [9.984, 8.319, 16.84], [0.54, 6.55, 21.067], [4.111, 9.034, 20.892], [0.609, 1.296, 20.955], [0.55, 7.688, 24.624], [5.834, 1.255, 19.02], [2.293, 5.202, 22.867], [9.292, 8.986, 24.257], [10.494, 4.192, 17.642], [5.957, 6.596, 18.991], [0.542, 10.129, 24.683], [0.362, 5.359, 19.312], [4.258, 10.356, 19.369], [4.019, 3.782, 20.641], [2.289, 10.454, 22.864], [0.54, 1.069, 23.157], [2.29, 3.733, 24.26], [9.377, 9.268, 18.633], [5.794, 7.732, 22.668], [0.862, 10.47, 14.873], [4.045, 6.512, 20.982], [1.131, 9.762, 17.156], [3.781, 0.67, 12.459], [7.542, 5.478, 19.079], [3.347, 5.697, 14.7], [3.547, 8.105, 15.688], [5.191, 0.11, 14.683], [1.122, 2.832, 17.115], [4.188, 4.243, 15.439], [1.148, 6.479, 13.243], [7.545, 6.566, 21.003], [2.676, 0.703, 14.985], [0.572, 0.784, 13.209], [4.049, 9.81, 17.346], [4.341, 2.608, 14.38], [0.518, 3.837, 20.759], [9.725, 9.615, 15.407], [5.423, 9.362, 16.038], [0.478, 9.164, 20.745], [2.761, 7.369, 13.825], [8.329, 7.376, 16.597], [5.933, 4.858, 15.036], [2.482, 8.238, 17.307], [7.226, 6.142, 15.689], [6.88, 10.032, 16.99], [9.159, 6.614, 18.997], [2.386, 9.556, 19.208]]}, "structure_after_r2SCAN": {"cell_angstrom": [10.5, 10.5, 30.0], "elements": "O O O O O O Si O O O O Si O Si O O O O O O Si Si O O O Si O O Si Si O O Si O O O Si Si O O O Si O Si O Si O O O O O Si Si Si O O Si Si O Si O Si O Si O O O Si O O O Si O O O Hf O O O Hf Hf Hf O O O Hf Hf O O O O O O O O O O O Hf O O Hf O Hf O Hf O O Hf Hf O O Hf O O Hf Hf Hf O O O O O Hf Hf Hf O O O O O O Hf O O O Hf Hf O O Hf Hf O O Ta O O O Ta O O O Nb Ta O O O O O O O O Nb O Ta O O Ta Ta O O O", "tags": "1000110101101101010001000110101111010011010010111001100011011011001000101211222212112122121222211111122121122121211221122221211112122112111222121111111111111111111111111111", "positions_angstrom": [[0.411, 1.129, 16.102], [0.661, 9.747, 8.286], [6.392, 0.08, 6.022], [7.056, 6.276, 7.911], [9.14, 1.509, 11.937], [6.55, 4.444, 9.758], [3.548, 4.322, 8.533], [9.428, 9.499, 12.066], [1.014, 5.761, 5.663], [2.346, 9.091, 10.776], [7.248, 5.065, 12.217], [2.032, 4.522, 5.962], [3.519, 6.272, 12.146], [6.483, 9.395, 10.054], [0.21, 8.219, 6.168], [8.602, 2.135, 9.555], [8.786, 9.761, 7.011], [3.596, 5.318, 9.774], [6.623, 9.384, 8.436], [3.448, 2.837, 9.18], [7.683, 5.137, 8.842], [4.044, 0.663, 13.999], [4.848, 4.446, 7.564], [6.923, 8.059, 6.086], [3.56, 4.6, 5.31], [10.196, 6.488, 9.608], [4.821, 4.064, 11.75], [0.083, 6.417, 8.075], [1.634, 10.059, 9.625], [8.781, 2.547, 8.036], [7.382, 8.24, 10.755], [2.15, 4.088, 11.757], [3.738, 9.39, 11.648], [3.877, 8.437, 12.946], [0.452, 0.403, 5.908], [9.932, 4.47, 12.229], [10.4, 6.648, 6.465], [6.131, 1.59, 6.589], [0.833, 5.874, 10.541], [9.013, 6.986, 12.377], [1.228, 3.154, 5.513], [0.905, 5.117, 11.981], [7.602, 1.926, 7.148], [0.953, 1.858, 6.474], [9.914, 8.009, 10.069], [5.069, 4.354, 5.957], [8.787, 5.727, 9.869], [4.976, 9.248, 10.597], [6.85, 2.572, 11.575], [2.431, 1.623, 7.084], [10.278, 2.245, 7.528], [10.265, 0.37, 11.911], [7.918, 1.604, 10.905], [3.51, 1.493, 8.276], [5.62, 2.829, 5.637], [5.017, 1.381, 7.742], [8.726, 5.44, 12.711], [6.36, 4.065, 11.325], [8.871, 6.285, 5.978], [3.513, 4.902, 11.346], [0.649, 0.473, 10.552], [7.275, 6.494, 6.32], [8.704, 5.342, 14.335], [8.892, 8.194, 11.324], [2.263, 4.556, 7.574], [8.531, 4.134, 7.904], [7.134, 0.261, 10.582], [10.399, 9.663, 6.841], [6.222, 5.468, 5.565], [3.064, 0.186, 9.085], [2.549, 3.063, 15.913], [7.186, 9.444, 6.9], [6.053, 8.665, 18.968], [4.243, 9.553, 24.528], [1.456, 6.837, 16.071], [9.543, 7.431, 20.392], [9.48, 1.906, 22.527], [7.74, 7.113, 24.483], [7.745, 9.556, 24.531], [5.991, 3.154, 24.111], [5.869, 1.962, 20.432], [7.742, 0.495, 23.006], [9.476, 0.678, 18.879], [7.733, 1.027, 20.86], [4.241, 1.86, 24.478], [0.717, -0.547, 19.055], [4.246, 5.74, 23.005], [9.493, 9.876, 22.717], [1.253, 6.808, 18.586], [4.24, 4.303, 24.536], [7.903, 8.613, 20.475], [2.486, 1.9, 22.526], [0.746, 4.3, 24.541], [9.488, 7.154, 22.525], [5.995, 9.877, 22.714], [6.321, 7.284, 15.234], [6.361, 3.617, 19.466], [3.668, 6.67, 18.467], [2.422, 2.299, 20.379], [7.65, 4.542, 17.12], [8.987, 3.627, 19.633], [5.995, 8.405, 24.103], [5.988, 1.903, 22.523], [4.426, 4.717, 19.029], [7.741, 4.305, 24.54], [9.577, 1.93, 20.454], [4.632, 4.055, 17.158], [0.736, 1.858, 24.481], [9.49, 3.155, 24.115], [6.029, 7.311, 20.44], [5.994, 4.624, 22.721], [4.139, 0.732, 20.766], [7.742, 5.743, 23.011], [1.612, 8.548, 14.049], [2.439, 4.014, 18.95], [2.496, 8.402, 24.104], [0.746, 5.737, 23.008], [7.719, 9.88, 18.782], [2.008, 1.266, 18.584], [2.502, 7.149, 22.519], [7.735, 1.862, 24.484], [4.25, 7.111, 24.476], [9.494, 4.628, 22.729], [2.503, 7.326, 20.332], [4.242, 0.491, 23.003], [10.217, 7.738, 16.731], [0.769, 6.002, 20.909], [4.307, 8.459, 20.755], [0.806, 0.735, 20.814], [0.751, 7.108, 24.475], [6.03, 0.696, 18.896], [2.494, 4.622, 22.718], [9.493, 8.406, 24.109], [10.667, 3.701, 17.505], [6.136, 6.041, 18.845], [0.744, 9.549, 24.534], [0.546, 4.795, 19.184], [4.457, 9.804, 19.252], [4.208, 3.207, 20.484], [2.491, 9.874, 22.715], [0.742, 0.49, 23.008], [2.492, 3.154, 24.111], [9.577, 8.705, 18.506], [5.995, 7.152, 22.519], [0.958, 10.09, 14.833], [4.235, 5.935, 20.84], [1.322, 9.239, 17.061], [3.793, 0.369, 12.405], [7.728, 4.912, 18.939], [3.471, 5.293, 14.593], [3.786, 7.696, 15.557], [5.324, -0.276, 14.551], [1.346, 2.369, 17.035], [4.334, 3.841, 15.297], [1.2, 6.11, 13.221], [7.732, 5.983, 20.858], [2.799, 0.294, 14.968], [0.611, 0.552, 13.266], [4.246, 9.327, 17.228], [4.481, 2.204, 14.28], [0.703, 3.275, 20.625], [9.892, 9.112, 15.389], [5.585, 8.931, 15.854], [0.68, 8.604, 20.603], [2.822, 7.017, 13.787], [8.482, 6.908, 16.589], [6.081, 4.483, 14.919], [2.711, 7.767, 17.185], [7.399, 5.719, 15.588], [7.039, 9.561, 16.842], [9.354, 6.044, 18.886], [2.588, 8.997, 19.075]]}, "run_times": ["melt and quench of 2 cells with the learned potential PET-MAD, 64 runs (172 atoms): 3,466 to 6,627 s each on 4 vCPUs (AMD EPYC, Intel Xeon).", "r²SCAN relaxation, 128 runs (172 atoms): 137 to 808 s each on 16 vCPUs (AMD EPYC, Intel Xeon).", "HSE06 single point, 4 runs (172 atoms): 474 to 618 s each on 16 vCPUs (AMD EPYC)."]}